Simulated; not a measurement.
{"formula": "AuF", "space_group": "Pnma", "property": "relaxed structure and formation energy", "method": {"name": "r²SCAN+rVV10", "program": "dft", "known_error": "On crystals of molecules or chains in our tests, it missed measured formation enthalpies by 0.07 eV per atom and volumes by 3% on average; but in 131 F-rich crystals, r²SCAN+rVV10, mostly without a U, made every volume smaller than the measured one, by 6% on average. Its competing phases and elements may have used any of our builds. Put on one zero, their energies agreed within 0.13 meV per atom in nine of ten, but about one magnetic run in fifty ended in another state."}, "notes": ["The values with spin–orbit coupling rest on a further run, with no atom moved. All the others leave it out.", "The hull is built from a list of measured and predicted phases of these elements, in the same method. Most of those were relaxed by a learned potential and then loosely by DFT, which in a few left the potential's cell as it was.", "In our tests the cohesive energies of 22 transition metals missed by 0.4 eV per atom on average, and a compound carries its elements' errors in proportion.", "The formation energy is relative to fcc Au and F₂ molecules.", "Our list of phases has no other structure of this formula, so none was compared."], "caution": "Some of these results are doubtful; see the notes after them.", "structure": {"cell": {"a": 11.145, "b": 3.328, "c": 3.155}, "sites": [["Au", "4c", 0.0768, 0.25, 0.1233], ["F", "4c", 0.3149, 0.25, 0.8108]], "relaxed_in": "r²SCAN+rVV10", "before_relaxation": {"source": "a calculated one from the Open Quantum Materials Database", "space_group": "Pnma", "cell": {"a": 11.128, "b": 3.412, "c": 2.958}, "sites": [["Au", "4c", 0.0781, 0.25, 0.1337], ["F", "4c", 0.3135, 0.25, 0.8308]]}}, "values": {"formation_energy_eV_per_atom": -0.746, "energy_above_hull_meV_per_atom": 36, "cohesive_energy_eV_per_atom": 3.1, "band_gap_eV": 0.0, "states_at_fermi_level_per_eV_per_atom": 0.05, "unenhanced_sommerfeld_coefficient_mJ_per_K2_per_mol_of_atoms": 0.13, "density_g_per_cm3": 12.26, "volume_Å3_per_atom": 14.63, "magnetic_order": "none", "formation_energy_with_spin_orbit_eV_per_atom": -0.748, "band_gap_with_spin_orbit_eV": 0.0, "states_at_fermi_level_with_spin_orbit_per_eV_per_atom": 0.05, "dimensions_of_bonding": 1, "is_polar": false, "nearest_neighbours_Å": {"Au–F": 2.14}, "neighbours": {"Au": "2 F at 2.14 Å (102° apart) and 2 Au at 2.51 Å [1 more F at 2.83 Å]", "F": "2 Au at 2.14 Å (102° apart)"}, "lowest_mixture_of_other_formulas": [{"formula": "Au3F8", "space_group": "P2_1/c", "share_of_atoms": 0.688, "formation_energy_eV_per_atom": -1.137, "structure_is_from": "the Materials Project"}, {"formula": "Au", "share_of_atoms": 0.312}], "energy_above_that_mixture_meV_per_atom": 36}, "notes_on_the_results": {"notes": ["DFT reaches this structure both by itself and after a learned potential has taken the relaxation's first steps. No distortion of lower symmetry was looked for, except any that an order of spins or orbitals brings, so the crystal may be unstable against one.", "The states at the Fermi level are averaged over about 0.1 eV. Its bands overlap so little that this average may be what gives it most of them, so they and the Sommerfeld coefficient are only rough.", "The strongest bonds, judged by their lengths, form chains, and the shortest contact between those is F–F at 2.71 Å.", "No lower state came from starting with parallel or opposed spins.", "It has no gap, as the valence and conduction bands overlap, by at least 0.09 eV.", "With spin–orbit coupling it has no gap, as the valence and conduction bands overlap by at least 0.05 eV. Without it there is none, as they overlap by at least 0.09 eV. The two overlaps come from different k-points, so a change in them needn't all be the coupling's.", "Its bands, in r²SCAN+rVV10, touch or overlap only slightly, and that functional can close a real gap."]}, "run_times": {"relaxation_and_ground_state": ["The learned potential PET-MAD, first guess at the structure, which DFT may not use (8 atoms): 9 s on 4 vCPUs (AMD EPYC).", "r²SCAN+rVV10 single point, 11 runs (8 atoms): from 8 s (168 k-points, light settings) to 18 s (100 k-points, spin-polarised) on 4 vCPUs (AMD EPYC), summing to 2.5 min.", "r²SCAN+rVV10 single point, 2 runs (16 atoms, spin-polarised, light settings): 8 s (84 k-points) and 8 s (96 k-points) on 16 vCPUs (AMD EPYC).", "r²SCAN+rVV10 relaxation, 3 runs (8 atoms): from 7 s (360 k-points, 2 steps) to 18 s (792 k-points, 8 steps) on 16 vCPUs (AMD EPYC), summing to 40 s.", "r²SCAN+rVV10 relaxation, 2 runs (8 atoms): 17 s (140 k-points, 8 steps) and 17 s (72 k-points, 9 steps) on 4 vCPUs (AMD EPYC).", "r²SCAN+rVV10 single point with band energies, 2 runs (8 atoms, 396 k-points): 8 s (bands at 322 k-points) and 13 s (bands at 1,071 k-points) on 16 vCPUs (AMD EPYC).", "r²SCAN+rVV10 single point with band energies (8 atoms, 396 k-points, bands at 18 k-points): 10 s on 4 vCPUs (AMD EPYC).", "r²SCAN+rVV10 single point with density of states (8 atoms, 168 k-points, 1,344-point k-mesh for the density of states): 11 s on 16 vCPUs (AMD EPYC).", "r²SCAN+rVV10+SOC single point with density of states (8 atoms, 168 k-points, 1,344-point k-mesh for the density of states): 61 s on 16 vCPUs (AMD EPYC).", "r²SCAN+rVV10+SOC single point with band energies (8 atoms, 168 k-points, bands at 15 k-points): 9 s on 16 vCPUs (AMD EPYC).", "Together these used 56 vCPU-minutes."]}}